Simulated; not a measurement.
{"material": "amorphous Sn₅₇Zn₄₃ oxide", "family": "amorphous oxide semiconductors", "design": {"base": "Sn", "second": "Zn", "second_percent": 43, "third": null, "third_percent": 0, "fourth": null, "fourth_percent": 0}, "nominal_atomic_percent": {"O": 61.09, "Sn": 22.18, "Zn": 16.73}, "method": "One cell of this glass, which learned potentials quenched from the melt and DFT then relaxed. One cell's values scatter about the glass's. Springs kept the hot anions from pairing. So fast a quench leaves more disorder than a real glass has, and the composition may really crystallise or unmix. VASP then calculated the cells in r²SCAN+rVV10 at one k-point, without spin. A cell counts as relaxed if no force is over 0.15 eV/Å. A learned potential proposes how the ions follow a strain or a field, and directions in which it slides are pinned. That can leave one cell's modulus a fifth too high. The moduli are Voigt's averages, an upper bound. Neighbours are counted within 1.32 times the cation's usual distance to its three nearest anions, and their means are over the cations. The mean bond length averages each kind of bond's median. The formation energy is from the elements' crystals and molecules, whose runs had their own cutoff and k-meshes, with no correction. The electrons' responses are plain r²SCAN's. The spectrum is of independent electrons on a finer mesh, with the empty bands raised by HSE06's shift. Tauc's line is fitted where α is 30,000 to 200,000 per cm, and no gap is given where it ends well below the cells' lowest transitions. The index is at 633 nm, from ε∞ in a finite field, with that spectrum's dispersion.", "check_against_measurements": {"summary": "Against measurements on dense films and bulk glasses of oxides and oxynitrides, this method's mean error, and its root-mean-square error in a change, were: density 1% low and 5% (45 cases); Young's modulus 18% low and 21% (29 cases); index 1% high and 3% (34 cases); dielectric constant κ 3% low and 37% (76 cases); Tauc gap 13% low and 23% (31 cases, and 1 with no value). Over amorphous materials of all sorts, they were 1% high and 2% for 50 bond lengths, and 1% high and 13% for 53 coordination numbers. No formation energy or thermal conductivity was compared.", "properties": {"density": {"bar": "met", "least_change_taken_as_resolved": "12%"}, "Young's modulus": {"bar": "missed, with an error in a change of 21% (23% among films), against a bar of 11% and 64% for predicting no change", "least_change_taken_as_resolved": "26%"}, "refractive index": {"bar": "missed, with an error in a change of 4.1% among films, against a bar of 3.5% and 19% for predicting no change", "least_change_taken_as_resolved": "7%"}, "dielectric constant κ": {"bar": "missed, with an error in a change of 37% (45% among films), against a bar of 15% and 90% for predicting no change", "least_change_taken_as_resolved": "57%"}, "mean bond length": {"bar": "missed, with an error in a change of 2.7% among films, against a bar of 2% and 22% for predicting no change", "least_change_taken_as_resolved": "4%"}, "mean coordination number": {"bar": "missed, with an error in a change of 13% (15% among films), against a bar of 10% and 69% for predicting no change", "least_change_taken_as_resolved": "17%"}}}, "atoms_in_the_cell": {"O": 60, "Sn": 22, "Zn": 16}, "density_g_per_cm3": 6.465, "youngs_modulus_gpa": 125.933, "mean_coordination": 5.316, "mean_bond_length_angstrom": 2.039, "formation_energy_ev_per_atom": -1.724, "bulk_modulus_gpa": 135.087, "shear_modulus_gpa": 46.828, "failures": [], "structure_from_the_learned_potential": {"cubic_cell_side_angstrom": 10.596, "positions_angstrom": {"O": [[2.167, 7.157, 3.532], [9.894, 2.37, 8.095], [7.711, 10.142, 1.377], [1.926, 10.133, 3.523], [1.475, 5.949, 9.409], [9.849, 1.176, 0.142], [4.025, 6.403, 10.114], [9.858, 8.162, 3.077], [9.288, 8.543, 5.949], [9.522, 6.487, 0.982], [1.905, 5.368, 1.725], [10.561, 2.934, 5.129], [9.686, 10.131, 8.515], [4.15, 3.868, 9.355], [8.001, 6.692, 8.845], [9.313, 4.285, 10.158], [6.06, 5.01, 7.439], [4.517, 7.132, 2.252], [6.672, 8.041, 0.405], [6.819, 4.892, 10.555], [6.378, 7.903, 6.728], [1.741, 3.117, 0.003], [7.724, 3.006, 1.811], [5.632, 1.495, 0.441], [6.62, 1.229, 3.268], [1.628, 8.614, 5.914], [4.534, 9.268, 9.717], [3.157, 6.317, 7.057], [10.405, 7.368, 7.846], [4.592, 3.339, 6.138], [4.662, 0.777, 5.02], [9.087, 5.048, 7.15], [0.878, 2.11, 2.464], [1.855, 3.944, 7.356], [2.191, 1.546, 5.311], [7.113, 8.811, 3.654], [5.387, 3.703, 3.777], [7.385, 0.712, 6.442], [3.845, 1.97, 2.525], [0.351, 5.885, 5.481], [7.176, 6.213, 2.233], [4.938, 6.084, 4.78], [9.242, 0.604, 3.542], [4.269, 8.825, 4.364], [1.562, 0.641, 7.835], [9.841, 8.714, 0.2], [9.743, 4.707, 3.071], [7.238, 2.681, 8.67], [6.896, 10.404, 9.052], [7.751, 6.027, 5.126], [2.228, 0.344, 10.561], [7.797, 3.38, 5.226], [4.52, 4.544, 1.479], [1.896, 8.355, 1.031], [10.486, 0.414, 5.88], [4.693, 9.873, 1.921], [2.56, 4.165, 4.103], [1.62, 9.016, 8.904], [4.094, 9.522, 7.082], [4.395, 1.367, 8.206]], "Sn": [[8.25, 7.098, 6.889], [3.184, 10.481, 8.744], [3.532, 5.618, 3.175], [6.204, 4.547, 5.449], [0.382, 10.189, 10.224], [5.633, 6.314, 0.732], [6.011, 10.061, 0.3], [0.302, 9.38, 7.127], [5.714, 2.701, 2.044], [3.726, 2.541, 4.456], [2.783, 4.776, 10.577], [8.403, 8.209, 1.593], [9.41, 4.594, 5.095], [7.815, 4.619, 8.762], [3.955, 4.557, 7.558], [8.329, 1.022, 8.211], [0.583, 0.978, 4.032], [5.629, 10.179, 3.674], [3.084, 8.739, 2.587], [1.127, 5.902, 7.366], [0.837, 2.192, 6.811], [8.494, 4.797, 1.394]], "Zn": [[2.642, 7.713, 9.93], [5.456, 2.417, 9.382], [10.56, 2.841, 9.965], [4.388, 7.667, 6.102], [6.431, 7.039, 3.885], [5.843, 8.972, 8.168], [0.666, 7.033, 1.832], [2.947, 10.061, 5.425], [8.66, 1.219, 1.71], [5.475, 0.748, 6.79], [7.936, 1.545, 4.744], [8.875, 9.426, 4.321], [9.819, 7.03, 9.69], [2.39, 1.745, 1.261], [0.953, 3.976, 2.861], [0.573, 7.627, 4.589]]}}, "structure_relaxed_by_dft": {"cubic_cell_side_angstrom": 10.585, "positions_angstrom": {"O": [[2.173, 7.149, 3.532], [9.873, 2.38, 8.075], [7.708, 10.144, 1.373], [1.929, 10.127, 3.506], [1.462, 5.931, 9.403], [9.827, 1.181, 0.119], [4.019, 6.396, 10.097], [9.851, 8.162, 3.077], [9.265, 8.539, 5.951], [9.498, 6.491, 0.985], [1.901, 5.355, 1.729], [10.553, 2.932, 5.125], [9.667, 10.109, 8.503], [4.141, 3.863, 9.347], [7.99, 6.685, 8.838], [9.308, 4.281, 10.155], [6.061, 5.002, 7.435], [4.512, 7.122, 2.245], [6.67, 8.033, 0.414], [6.805, 4.877, 10.534], [6.367, 7.895, 6.72], [1.75, 3.101, 0.0], [7.718, 3.005, 1.812], [5.629, 1.492, 0.444], [6.612, 1.236, 3.26], [1.63, 8.607, 5.904], [4.527, 9.254, 9.712], [3.147, 6.313, 7.049], [10.398, 7.362, 7.837], [4.591, 3.332, 6.139], [4.666, 0.777, 5.014], [9.094, 5.044, 7.145], [0.872, 2.104, 2.462], [1.855, 3.941, 7.345], [2.191, 1.537, 5.317], [7.108, 8.798, 3.635], [5.387, 3.707, 3.773], [7.389, 0.694, 6.429], [3.843, 1.96, 2.53], [0.357, 5.88, 5.468], [7.147, 6.177, 2.238], [4.92, 6.074, 4.784], [9.236, 0.601, 3.54], [4.268, 8.816, 4.354], [1.543, 0.671, 7.878], [9.848, 8.714, 0.206], [9.725, 4.699, 3.069], [7.232, 2.677, 8.654], [6.889, 10.395, 9.04], [7.744, 6.021, 5.118], [2.233, 0.328, 10.563], [7.79, 3.375, 5.228], [4.507, 4.533, 1.477], [1.898, 8.33, 1.027], [10.48, 0.409, 5.886], [4.69, 9.865, 1.91], [2.56, 4.156, 4.111], [1.62, 9.009, 8.874], [4.086, 9.521, 7.074], [4.384, 1.375, 8.194]], "Sn": [[8.231, 7.091, 6.883], [3.183, 10.476, 8.736], [3.527, 5.61, 3.177], [6.199, 4.543, 5.443], [0.381, 10.192, 10.188], [5.628, 6.306, 0.725], [6.01, 10.053, 0.295], [0.294, 9.358, 7.115], [5.708, 2.707, 2.039], [3.727, 2.532, 4.46], [2.778, 4.77, 10.572], [8.403, 8.221, 1.59], [9.401, 4.591, 5.09], [7.818, 4.611, 8.754], [3.956, 4.556, 7.553], [8.323, 1.02, 8.201], [0.581, 0.974, 4.033], [5.627, 10.17, 3.661], [3.086, 8.727, 2.575], [1.124, 5.893, 7.357], [0.841, 2.193, 6.811], [8.478, 4.797, 1.394]], "Zn": [[2.629, 7.7, 9.904], [5.453, 2.422, 9.378], [10.563, 2.844, 9.95], [4.374, 7.667, 6.095], [6.409, 7.031, 3.875], [5.824, 8.948, 8.168], [0.665, 7.012, 1.829], [2.95, 10.054, 5.416], [8.662, 1.234, 1.703], [5.48, 0.755, 6.783], [7.929, 1.546, 4.733], [8.852, 9.421, 4.328], [9.822, 7.026, 9.682], [2.39, 1.731, 1.269], [0.951, 3.969, 2.872], [0.571, 7.626, 4.572]]}}, "run_times": ["melt and quench on the learned potential PET-MAD-S 1.6 (with VASP's single points, to correct its pressure), 6 runs (98 to 100 atoms): 2,099 to 5,688 s each on 16 vCPUs (AMD EPYC, Intel Xeon).", "r²SCAN+rVV10 relaxation in VASP, 6 runs (98 to 100 atoms): 656 to 1,995 s each on 16 vCPUs (AMD EPYC, Intel Xeon).", "r²SCAN response to a field in VASP, 4 runs (98 to 100 atoms): 3,081 to 4,113 s each on 16 vCPUs (AMD EPYC).", "r²SCAN+rVV10 force constants in VASP, 4 runs (98 to 100 atoms): 1,303 to 2,403 s each on 16 vCPUs (AMD EPYC, Intel Xeon).", "r²SCAN+rVV10 elastic constants in VASP, 6 runs (98 to 100 atoms): 2,183 to 3,988 s each on 16 vCPUs (AMD EPYC).", "HSE06 levels in VASP, 4 runs (98 to 100 atoms): 219 to 279 s each on 16 vCPUs (AMD EPYC, Intel Xeon).", "r²SCAN optical spectrum in VASP, 4 runs (98 to 100 atoms): 1,275 to 2,130 s each on 16 vCPUs (AMD EPYC)."]}